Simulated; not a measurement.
{"formula": "CuGaS2", "space_group": "I-42d", "property": "a U for most anions' p and metals' d shells, and the gap", "method": {"name": "ACBN0, starting from the crystal as relaxed in r²SCAN", "program": "Octopus 16.4; Quantum ESPRESSO 7.5", "run_in": "PBEsol+U by ACBN0", "as_run": ["Octopus calculated a U, less its J, for each shell below, from its own orbitals and occupations by ACBN0, self-consistently in PBEsol, without spin or spin–orbit coupling and with no atom moved."], "by_quantity": ["band gap: PBEsol with ACBN0's U's"], "in_general": "ACBN0 gives most anions' p shells and most metals' filled or filling d shells a U, from their Hartree–Fock energy, self-consistently in PBEsol without spin–orbit coupling. Its orbitals aren't orthogonalised, which can change gaps by 1 eV. A magnet starts from its ground state's order, and its orbitals' states aren't searched. On 67 crystals, four magnetic, our tests missed measured gaps by 0.5 eV on average, and by up to 2.4. Octopus calculates the U's and the bands, and Quantum ESPRESSO checks the gap with the same U's. Our own scripts read the gaps from them."}, "notes": ["Octopus calculated a U, less its J, for each shell below, from its own orbitals and occupations by ACBN0, self-consistently in PBEsol, without spin or spin–orbit coupling and with no atom moved.", "Hubbard U: Cu 3d 5.36, Ga 3d 19.86 and S 3p 3.13 eV. No other shell gets one. A state counts towards a U by its share on that shell, so the U is smaller, often by half, where the shell's band mixes with another.", "The band edges were sought on the k-mesh, and at the ground state's own edges and nearest valleys."], "structure": {"cell": {"a": 5.319, "c": 10.513}, "sites": [["Cu", "4a", 0, 0, 0], ["Ga", "4b", 0, 0, 0.5], ["S", "8d", 0.2501, 0.25, 0.125]], "relaxed_in": "r²SCAN", "starting_structure": "a measured one from the Crystallography Open Database"}, "values": {"band_gap_by_ACBN0_in_eV": 1.71, "mean_U_of_the_most_electronegative_anion's_p_shell_by_ACBN0_in_eV": 3.1}, "notes_on_the_results": {"notes": ["Band gap: those U's give 1.71 eV (Quantum ESPRESSO, which checks it, gives 1.74 eV). It is direct. In plain PBEsol, on the same structure, the gap is 0.75 eV."]}, "run_times": {"this_calculation": ["Octopus, PBEsol ACBN0 self-consistent DFT+U ground state with a second run without U (8 atoms, 4×4×4 k-mesh, 38×32×38 real-space grid): 13 min on 16 vCPUs (AMD EPYC)."]}}